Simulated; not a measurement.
{"formula": "YMgZn", "space_group": "Pnma", "property": "relaxed structure and formation energy", "method": {"name": "r²SCAN", "program": "dft", "known_error": "On alloys and other crystals with few anions or none in our tests, it missed measured formation enthalpies by 0.05 eV per atom and volumes by 1.5% on average. Its competing phases and elements may have used any of our builds. Put on one zero, their energies agreed within 0.13 meV per atom in nine of ten, but about one magnetic run in fifty ended in another state."}, "notes": ["A learned potential took the relaxation's first steps, and DFT finished it. No distortion of lower symmetry was looked for, except any that an order of spins or orbitals brings, so the crystal may be unstable against one.", "The hull is built from a list of measured and predicted phases of these elements, in the same method. Most of those were relaxed by a learned potential and then loosely by DFT, which in a few left the potential's cell as it was.", "In our tests the cohesive energies of 22 transition metals missed by 0.4 eV per atom on average, and a compound carries its elements' errors in proportion.", "The states at the Fermi level are averaged over about 0.1 eV.", "The formation energy is relative to hcp Y (ferromagnetic in r²SCAN, unlike the real metal; the moments lower that metal by about 40 meV per Y atom), hcp Mg and hcp Zn."], "values": {"formation_energy_eV_per_atom": -0.305, "energy_above_hull_meV_per_atom": 11, "cohesive_energy_eV_per_atom": 2.74, "band_gap_eV": 0.0, "states_at_fermi_level_per_eV_per_atom": 0.47, "unenhanced_sommerfeld_coefficient_mJ_per_K2_per_mol_of_atoms": 1.11, "density_g_per_cm3": 4.45, "volume_Å3_per_atom": 22.22, "magnetic_order": "none", "dimensions_of_bonding": 3, "is_polar": false, "nearest_neighbours_Å": {"Y–Zn": 2.93, "Mg–Zn": 3.01}, "neighbours": {"Y": "5 Zn at 2.93 to 3.06 Å and 6 Mg (2 at 3.27, 3 at 3.30 and 1 at 3.34 Å)", "Mg": "5 Zn (1 at 3.01, 2 at 3.04 and 2 at 3.42 Å), 2 Mg at 3.09 Å and 6 Y (2 at 3.27, 3 at 3.30 and 1 at 3.34 Å)", "Zn": "5 Y at 2.93 to 3.06 Å and 5 Mg (1 at 3.01, 2 at 3.04 and 2 at 3.42 Å)"}, "shortest_distances_of_other_pairs_Å": {"Y–Y": 3.75, "Zn–Zn": 3.84}, "lowest_mixture_of_other_formulas": [{"formula": "Y5Mg8Zn5", "space_group": "Pmma", "share_of_atoms": 0.545, "formation_energy_eV_per_atom": -0.266, "structure_is_by_analogy": true}, {"formula": "Y2MgZn2", "space_group": "P4/mbm", "share_of_atoms": 0.455, "formation_energy_eV_per_atom": -0.339, "structure_is_from": "Alexandria"}], "energy_above_that_mixture_meV_per_atom": -6}, "structure": {"cell": {"a": 6.107, "b": 4.924, "c": 8.865}, "sites": [["Y", "4c", 0.2012, 0.25, 0.0789], ["Mg", "4c", 0.0168, 0.25, 0.7237], ["Zn", "4c", 0.2027, 0.25, 0.4094]], "relaxed_in": "r²SCAN", "before_relaxation": {"source": "a calculated one from the Open Quantum Materials Database", "space_group": "Pnma", "cell": {"a": 6.115, "b": 4.94, "c": 8.857}, "sites": [["Y", "4c", 0.2013, 0.25, 0.079], ["Mg", "4c", 0.0165, 0.25, 0.7255], ["Zn", "4c", 0.2035, 0.25, 0.4102]]}}, "notes_on_the_results": {"notes": ["The crystal lies 11 meV per atom above another structure of this formula, one from the Materials Project in space group P-62m. That structure has a formation energy of −0.317 eV per atom and 22.6 Å³ per atom, and is listed with 9 atoms in its primitive cell. On its own mesh of k-points, that structure's gap is zero in r²SCAN. The Materials Project or the COD lists a sample in that space group.", "No lower state came from starting with parallel or opposed spins."]}, "run_times": {"relaxation_and_ground_state": ["The learned potential PET-MAD, first guess at the structure, which DFT may not use (12 atoms): 13 s on 4 vCPUs (AMD EPYC).", "r²SCAN single point, 9 runs (12 atoms): from 10 s (120 k-points, light settings) to 31 s (120 k-points, spin-polarised, light settings) on 4 vCPUs (AMD EPYC), summing to 2.8 min.", "r²SCAN single point, 4 runs: from 8 s (12 atoms, 336 k-points) to 19 s (24 atoms, 60 k-points, spin-polarised, light settings) on 16 vCPUs (AMD EPYC), summing to 51 s.", "r²SCAN relaxation (12 atoms, 144 k-points, 5 steps): 9 s on 16 vCPUs (AMD EPYC).", "r²SCAN single point with band energies (12 atoms, 180 k-points, bands at 180 k-points): 7 s on 16 vCPUs (AMD EPYC).", "Together these used 30 vCPU-minutes."]}}